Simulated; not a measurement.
{"formula": "K2LiAsBr6", "space_group": "R-3", "property": "relaxed structure and formation energy", "method": {"name": "r²SCAN+rVV10", "program": "dft"}, "notes": ["The hull is built from a list of measured and predicted phases of these elements, in the same method. Most of those were relaxed by a learned potential and then loosely by DFT, which in a few left the potential's cell as it was.", "The formation energy is relative to bcc K, bcc Li, grey As and solid Br₂.", "Our list of phases has no other structure of this formula, so none was compared.", "The gap of a halide in r²SCAN+rVV10 is typically 25 to 35% too narrow, by our tests."], "values": {"formation_energy_eV_per_atom": -1.312, "energy_above_hull_meV_per_atom": 30, "cohesive_energy_eV_per_atom": 2.85, "band_gap_eV": 2.82, "gap_is_direct": false, "least_direct_gap_eV": 3.06, "density_g_per_cm3": 3.66, "volume_Å3_per_atom": 28.99, "magnetic_order": "none", "dimensions_of_bonding": 3, "is_polar": false, "nearest_neighbours_Å": {"As–Br": 2.64, "Li–Br": 2.71, "K–Br": 3.26}, "neighbours": {"K": "9 Br (3 at 3.26, 3 at 3.69 and 3 at 3.72 Å) [3 more Br at 4.27 Å]", "Li": "6 Br at 2.71 Å [LiBr₆ octahedron, angles 87 to 93°]", "As": "6 Br at 2.64 Å [AsBr₆ octahedron]", "Br": "1 As at 2.64 Å, 1 Li at 2.71 Å and 3 K (1 at 3.26, 1 at 3.69 and 1 at 3.72 Å)"}, "lowest_mixture_of_other_formulas": [{"formula": "K3As2Br9", "space_group": "P6_3/m", "share_of_atoms": 0.7, "formation_energy_eV_per_atom": -1.139, "structure_is_by_analogy": true}, {"formula": "LiBr", "space_group": "Fm-3m", "share_of_atoms": 0.2, "formation_energy_eV_per_atom": -1.736, "structure_is_from": "the Materials Project"}, {"formula": "KBr", "space_group": "Fm-3m", "share_of_atoms": 0.1, "formation_energy_eV_per_atom": -1.979, "structure_is_from": "the Materials Project"}], "energy_above_that_mixture_meV_per_atom": 30}, "structure": {"cell": {"a": 7.52, "c": 17.76}, "sites": [["K", "6c", 0, 0, 0.2483], ["Li", "3a", 0, 0, 0], ["As", "3b", 0, 0, 0.5], ["Br", "18f", 0.0074, 0.4365, 0.2508]], "relaxed_in": "r²SCAN+rVV10", "before_relaxation": {"source": "a calculated one from the Alexandria database", "space_group": "R3", "cell": {"a": 7.739, "c": 20.744}, "sites": [["K", "3a", 0, 0, 0], ["K", "3a", 0, 0, 0.4945], ["Li", "3a", 0, 0, 0.7123], ["As", "3a", 0, 0, 0.2856], ["Br", "9b", 0.0161, 0.6024, 0.0425], ["Br", "9b", 0.098, 0.3632, 0.8865]]}}, "notes_on_the_results": {"notes": ["DFT reaches this structure both by itself and after a learned potential has taken the relaxation's first steps. No distortion of lower symmetry was looked for, except any that an order of spins or orbitals brings, so the crystal may be unstable against one.", "The crystal's relaxation began in space group R3 with 10 atoms in the primitive cell, and ended within 0.03 Å of the higher symmetry of space group R-3.", "Through its 6 Br, Li shares corners with 6 As. Through its 6 Br, As shares corners with 6 Li. That count leaves out K.", "No moments survive from a start with parallel spins.", "The band gap is indirect, from the zone-boundary point k = (0, 0.5, 1) to the zone-boundary point k = (0.5, 0, 0.5). The least direct gap lies at the zone-boundary point k = (0, 0, 1.5). Here k is in the reciprocal axes of the conventional cell."], "on_the_method": {"known_error": "On compounds with a large volume per atom in our tests, it missed measured formation enthalpies by 0.06 eV per atom and volumes by 1.7% on average. Its competing phases and elements may have used any of our builds. Put on one zero, their energies agreed within 0.13 meV per atom in nine of ten, but about one magnetic run in fifty ended in another state."}}, "run_times": {"relaxation_and_ground_state": ["The learned potential PET-MAD, first guess at the structure, which DFT may not use (10 atoms): 16 s on 4 vCPUs (AMD EPYC).", "r²SCAN+rVV10 single point, 2 runs (10 atoms, 3×3×3 k-mesh, spin-polarised): 29 to 34 s each on 4 vCPUs (Intel Xeon).", "r²SCAN+rVV10 relaxation, 4 runs (10 atoms): from 12 s (3×3×3 k-mesh, 6 steps) to 35 s (16 k-points, 12 steps) on 4 vCPUs (Intel Xeon), summing to 90 s.", "r²SCAN+rVV10 relaxation (10 atoms, 5×5×5 k-mesh, 2 steps): 15 s on 16 vCPUs (Intel Xeon).", "r²SCAN+rVV10 single point with band energies, 2 runs (10 atoms, 3×3×3 k-mesh): 18 s (bands at 17 k-points) and 28 s (bands at 42 k-points) on 4 vCPUs (Intel Xeon).", "Together these used 18 vCPU-minutes."]}}